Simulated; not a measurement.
{"material": "amorphous Mg₀.₅Si₀.₅O₁.₀₉N₀.₂₇ on GaN", "family": "amorphous insulators on GaN and silicon carbide", "design": {"channel": "GaN", "host": "Mg", "guest": "Si", "share": 0.5, "nitrogen": 0.2}, "what": "one periodic stack of amorphous Mg₀.₅Si₀.₅O₁.₀₉N₀.₂₇ and GaN(0001), with two interfaces", "formula": "Ga120Mg28H18N136O69Si28", "method": "Quenched from the melt with the learned potential PET-MAD, and partly relaxed in r²SCAN with the channel's inner planes held. The barriers use this stack's line-up, HSE06 edges for the channel, and dielectric-dependent PBE0 edges for the vibrating glass. The channel is two mirrored halves, whose backs are capped with hydrogen and face each other across a gap.", "check_against_measurements": {"summary": "Barriers for holes were compared with 18 photoemission values from three groups, mostly of simple oxides on GaN. A change of insulator within one group's values was 0.63 eV off, against 1.03 eV for predicting no change, but among the metal oxides alone it was hardly better than predicting no change. Barriers for electrons failed the same check (1.6 eV off, no better than no change), and oxynitrides, the interface's own dipole and the other properties are unchecked.", "properties": {"barrier for holes": {"bar": "missed, with an error in a change of 0.63 eV, where 0.5 was allowed and predicting no change gives 1.03", "least_change_taken_as_resolved": "0.65 eV"}}, "failed": {"barrier for electrons": "an error in a change of 1.63 eV, against a bar of 0.50 and 1.60 for predicting no change"}}, "known_limit": "Against 12 measured cases on GaN and SiC, ten of this method's conduction edges were within about 0.8 eV, as often high as low. MgO's was about 3 eV too low, and that of an oxide of Al and Ti 1.5 eV too high. So a change in the barrier for electrons between insulators was no better than predicting none.", "caveats": ["By our own rule, a cell is partly crystallised if its cations' strongest Bragg peak is over half a perfect crystal's. Glassy ones have 0.15 to 0.4 of it, and some lie between.", "The hybrid's gaps of these glasses can miss those of real films by about 2 eV either way. Silica's is 9.9 eV against a measured 8.9 (Afanas'ev and Stesmans, 2000), and MgO's barriers on GaN are 2.3 eV for holes and 0.1 for electrons, against a measured 1.2 and 2.8 (Supardan and colleagues, 2019)."], "why_null": "On GaN, this method put the conduction edge about 3 eV too low for MgO, and 1.5 eV too high for an oxide of Al and Ti, so it gives no barrier for electrons for insulators like those.", "against_photoemission": "This very pair wasn't compared. In the check's MgO on GaN, the insulator's conduction edge over the channel's valence edge is 2.91 eV below one group's measured value, and the barrier for holes is 1.12 eV above one group's measured value. In the check's SiO₂ on GaN, the barrier for holes is within 0.1 eV of the median of 2 series of measurements (whose values span 1.2 eV). Nitrogen moves the valence edge, and this design may miss by another amount.", "quench_ps": 14.1, "partly_crystallised": false, "strongest_bragg_peak_of_the_cations": 0.224, "barriers_ev": {"electrons": null, "holes": 0.252}, "r2scan_gap_at_one_k_point_ev": 0.8, "largest_force_left_ev_angstrom": 0.102, "structure_from_learned_potential": {"lattice_angstrom": [[9.567, 5.524, 0.0], [-9.567, 5.524, 0.0], [0.0, 0.0, 46.647]], "sites_fractional": [["Ga", 0.0056, 0.503, 0.5998], ["Ga", 0.1692, 0.8396, 0.6051], ["Ga", 0.0068, 0.9992, 0.6006], ["Ga", 0.1694, 0.3333, 0.5998], ["Ga", 0.3368, 0.6666, 0.5941], ["Ga", 0.3412, 0.1711, 0.6043], ["Ga", 0.5027, 0.5033, 0.6032], ["Ga", 0.6736, 0.8387, 0.5999], ["Ga", 0.505, 0.0014, 0.602], ["Ga", 0.6764, 0.3348, 0.6016], ["Ga", 0.8305, 0.6629, 0.6015], ["Ga", 0.8428, 0.1665, 0.5999], ["N", 0.172, 0.6736, 0.5886], ["N", 0.3399, 0.0042, 0.5891], ["N", 0.1733, 0.1667, 0.5879], ["N", 0.3342, 0.4986, 0.5867], ["N", 0.5039, 0.8349, 0.5874], ["N", 0.5082, 0.338, 0.5895], ["N", 0.6661, 0.6694, 0.5873], ["N", 0.8415, 0.0009, 0.5869], ["N", 0.6721, 0.1646, 0.5879], ["N", 0.8385, 0.5014, 0.5868], ["N", 0.0002, 0.8306, 0.5884], ["N", 0.0062, 0.3365, 0.586], ["Ga", 0.1655, 0.6681, 0.5455], ["Ga", 0.3339, 0.0009, 0.5469], ["Ga", 0.168, 0.1661, 0.5459], ["Ga", 0.3337, 0.4982, 0.5447], ["Ga", 0.5021, 0.8354, 0.5448], ["Ga", 0.501, 0.3337, 0.5469], ["Ga", 0.6665, 0.6665, 0.5459], ["Ga", 0.835, 0.0003, 0.5452], ["Ga", 0.6672, 0.1667, 0.5459], ["Ga", 0.8332, 0.5001, 0.5455], ["Ga", 0.9998, 0.8325, 0.5463], ["Ga", 0.0008, 0.3338, 0.545], ["N", 0.0, 0.5, 0.5321], ["N", 0.1667, 0.8333, 0.5321], ["N", 0.0, 0.0, 0.5321], ["N", 0.1667, 0.3333, 0.5321], ["N", 0.3333, 0.6667, 0.5321], ["N", 0.3333, 0.1667, 0.5321], ["N", 0.5, 0.5, 0.5321], ["N", 0.6667, 0.8333, 0.5321], ["N", 0.5, 0.0, 0.5321], ["N", 0.6667, 0.3333, 0.5321], ["N", 0.8333, 0.6667, 0.5321], ["N", 0.8333, 0.1667, 0.5321], ["Ga", 0.0, 0.5, 0.4901], ["Ga", 0.1667, 0.8333, 0.4901], ["Ga", 0.0, 0.0, 0.4901], ["Ga", 0.1667, 0.3333, 0.4901], ["Ga", 0.3333, 0.6667, 0.4901], ["Ga", 0.3333, 0.1667, 0.4901], ["Ga", 0.5, 0.5, 0.4901], ["Ga", 0.6667, 0.8333, 0.4901], ["Ga", 0.5, 0.0, 0.4901], ["Ga", 0.6667, 0.3333, 0.4901], ["Ga", 0.8333, 0.6667, 0.4901], ["Ga", 0.8333, 0.1667, 0.4901], ["N", 0.1667, 0.6667, 0.4764], ["N", 0.3333, 1.0, 0.4764], ["N", 0.1667, 0.1667, 0.4764], ["N", 0.3333, 0.5, 0.4764], ["N", 0.5, 0.8333, 0.4764], ["N", 0.5, 0.3333, 0.4764], ["N", 0.6667, 0.6667, 0.4764], ["N", 0.8333, 1.0, 0.4764], ["N", 0.6667, 0.1667, 0.4764], ["N", 0.8333, 0.5, 0.4764], ["N", 0.0, 0.8333, 0.4764], ["N", 1.0, 0.3333, 0.4764], ["Ga", 0.1667, 0.6667, 0.4345], ["Ga", 0.3333, 1.0, 0.4345], ["Ga", 0.1667, 0.1667, 0.4345], ["Ga", 0.3333, 0.5, 0.4345], ["Ga", 0.5, 0.8333, 0.4345], ["Ga", 0.5, 0.3333, 0.4345], ["Ga", 0.6667, 0.6667, 0.4345], ["Ga", 0.8333, 1.0, 0.4345], ["Ga", 0.6667, 0.1667, 0.4345], ["Ga", 0.8333, 0.5, 0.4345], ["Ga", 0.0, 0.8333, 0.4345], ["Ga", 1.0, 0.3333, 0.4345], ["N", 0.0, 0.5, 0.4207], ["N", 0.1667, 0.8333, 0.4207], ["N", 0.0, 0.0, 0.4207], ["N", 0.1667, 0.3333, 0.4207], ["N", 0.3333, 0.6667, 0.4207], ["N", 0.3333, 0.1667, 0.4207], ["N", 0.5, 0.5, 0.4207], ["N", 0.6667, 0.8333, 0.4207], ["N", 0.5, 0.0, 0.4207], ["N", 0.6667, 0.3333, 0.4207], ["N", 0.8333, 0.6667, 0.4207], ["N", 0.8333, 0.1667, 0.4207], ["Ga", 0.0, 0.5, 0.3788], ["Ga", 0.1667, 0.8333, 0.3788], ["Ga", 0.0, 0.0, 0.3788], ["Ga", 0.1667, 0.3333, 0.3788], ["Ga", 0.3333, 0.6667, 0.3788], ["Ga", 0.3333, 0.1667, 0.3788], ["Ga", 0.5, 0.5, 0.3788], ["Ga", 0.6667, 0.8333, 0.3788], ["Ga", 0.5, 0.0, 0.3788], ["Ga", 0.6667, 0.3333, 0.3788], ["Ga", 0.8333, 0.6667, 0.3788], ["Ga", 0.8333, 0.1667, 0.3788], ["N", 0.1667, 0.6667, 0.3651], ["N", 0.3333, 1.0, 0.3651], ["N", 0.1667, 0.1667, 0.3651], ["N", 0.3333, 0.5, 0.3651], ["N", 0.5, 0.8333, 0.3651], ["N", 0.5, 0.3333, 0.3651], ["N", 0.6667, 0.6667, 0.3651], ["N", 0.8333, 1.0, 0.3651], ["N", 0.6667, 0.1667, 0.3651], ["N", 0.8333, 0.5, 0.3651], ["N", 0.0, 0.8333, 0.3651], ["N", 1.0, 0.3333, 0.3651], ["H", 0.3333, 1.0, 0.3432], ["H", 0.1667, 0.1667, 0.3432], ["H", 0.3333, 0.5, 0.3432], ["H", 0.5, 0.8333, 0.3432], ["H", 0.6667, 0.6667, 0.3432], ["H", 0.6667, 0.1667, 0.3432], ["H", 0.8333, 0.5, 0.3432], ["H", 0.0, 0.8333, 0.3432], ["H", 1.0, 0.3333, 0.3432], ["Ga", 0.9984, 0.4999, 0.0022], ["Ga", 0.159, 0.8283, 0.0028], ["Ga", 0.0019, 0.9984, 0.0021], ["Ga", 0.1732, 0.3397, 0.0006], ["Ga", 0.3335, 0.6804, 0.0001], ["Ga", 0.344, 0.1524, 0.9977], ["Ga", 0.4982, 0.5023, 0.999], ["Ga", 0.6644, 0.8337, 1.0], ["Ga", 0.4925, 0.0077, 0.9992], ["Ga", 0.6661, 0.3328, 0.9996], ["Ga", 0.8294, 0.6662, 0.0042], ["Ga", 0.8392, 0.1715, 0.0014], ["N", 0.161, 0.6639, 0.015], ["N", 0.3232, 0.9888, 0.017], ["N", 0.1762, 0.169, 0.0104], ["N", 0.3363, 0.5084, 0.0131], ["N", 0.503, 0.8443, 0.0135], ["N", 0.4979, 0.3331, 0.0118], ["N", 0.6612, 0.6645, 0.0143], ["N", 0.8362, 0.0037, 0.0137], ["N", 0.6698, 0.1685, 0.0128], ["N", 0.8301, 0.4972, 0.0143], ["N", 0.9959, 0.832, 0.0163], ["N", 0.0044, 0.3352, 0.0147], ["Ga", 0.1665, 0.6667, 0.0565], ["Ga", 0.3325, 0.9989, 0.0572], ["Ga", 0.1691, 0.1672, 0.0548], ["Ga", 0.3344, 0.5019, 0.0554], ["Ga", 0.5005, 0.8354, 0.0553], ["Ga", 0.4994, 0.3334, 0.0549], ["Ga", 0.6651, 0.6663, 0.0561], ["Ga", 0.8332, 0.0001, 0.0558], ["Ga", 0.6666, 0.1663, 0.0555], ["Ga", 0.8327, 0.4989, 0.0563], ["Ga", 0.0003, 0.8335, 0.0573], ["Ga", 0.0007, 0.3334, 0.0564], ["N", 0.0, 0.5, 0.0694], ["N", 0.1667, 0.8333, 0.0694], ["N", 0.0, 0.0, 0.0694], ["N", 0.1667, 0.3333, 0.0694], ["N", 0.3333, 0.6667, 0.0694], ["N", 0.3333, 0.1667, 0.0694], ["N", 0.5, 0.5, 0.0694], ["N", 0.6667, 0.8333, 0.0694], ["N", 0.5, 0.0, 0.0694], ["N", 0.6667, 0.3333, 0.0694], ["N", 0.8333, 0.6667, 0.0694], ["N", 0.8333, 0.1667, 0.0694], ["Ga", 0.0, 0.5, 0.1114], ["Ga", 0.1667, 0.8333, 0.1114], ["Ga", 0.0, 0.0, 0.1114], ["Ga", 0.1667, 0.3333, 0.1114], ["Ga", 0.3333, 0.6667, 0.1114], ["Ga", 0.3333, 0.1667, 0.1114], ["Ga", 0.5, 0.5, 0.1114], ["Ga", 0.6667, 0.8333, 0.1114], ["Ga", 0.5, 0.0, 0.1114], ["Ga", 0.6667, 0.3333, 0.1114], ["Ga", 0.8333, 0.6667, 0.1114], ["Ga", 0.8333, 0.1667, 0.1114], ["N", 0.1667, 0.6667, 0.1251], ["N", 0.3333, 1.0, 0.1251], ["N", 0.1667, 0.1667, 0.1251], ["N", 0.3333, 0.5, 0.1251], ["N", 0.5, 0.8333, 0.1251], ["N", 0.5, 0.3333, 0.1251], ["N", 0.6667, 0.6667, 0.1251], ["N", 0.8333, 1.0, 0.1251], ["N", 0.6667, 0.1667, 0.1251], ["N", 0.8333, 0.5, 0.1251], ["N", 0.0, 0.8333, 0.1251], ["N", 1.0, 0.3333, 0.1251], ["Ga", 0.1667, 0.6667, 0.167], ["Ga", 0.3333, 1.0, 0.167], ["Ga", 0.1667, 0.1667, 0.167], ["Ga", 0.3333, 0.5, 0.167], ["Ga", 0.5, 0.8333, 0.167], ["Ga", 0.5, 0.3333, 0.167], ["Ga", 0.6667, 0.6667, 0.167], ["Ga", 0.8333, 1.0, 0.167], ["Ga", 0.6667, 0.1667, 0.167], ["Ga", 0.8333, 0.5, 0.167], ["Ga", 0.0, 0.8333, 0.167], ["Ga", 1.0, 0.3333, 0.167], ["N", 0.0, 0.5, 0.1808], ["N", 0.1667, 0.8333, 0.1808], ["N", 0.0, 0.0, 0.1808], ["N", 0.1667, 0.3333, 0.1808], ["N", 0.3333, 0.6667, 0.1808], ["N", 0.3333, 0.1667, 0.1808], ["N", 0.5, 0.5, 0.1808], ["N", 0.6667, 0.8333, 0.1808], ["N", 0.5, 0.0, 0.1808], ["N", 0.6667, 0.3333, 0.1808], ["N", 0.8333, 0.6667, 0.1808], ["N", 0.8333, 0.1667, 0.1808], ["Ga", 0.0, 0.5, 0.2227], ["Ga", 0.1667, 0.8333, 0.2227], ["Ga", 0.0, 0.0, 0.2227], ["Ga", 0.1667, 0.3333, 0.2227], ["Ga", 0.3333, 0.6667, 0.2227], ["Ga", 0.3333, 0.1667, 0.2227], ["Ga", 0.5, 0.5, 0.2227], ["Ga", 0.6667, 0.8333, 0.2227], ["Ga", 0.5, 0.0, 0.2227], ["Ga", 0.6667, 0.3333, 0.2227], ["Ga", 0.8333, 0.6667, 0.2227], ["Ga", 0.8333, 0.1667, 0.2227], ["N", 0.1667, 0.6667, 0.2364], ["N", 0.3333, 1.0, 0.2364], ["N", 0.1667, 0.1667, 0.2364], ["N", 0.3333, 0.5, 0.2364], ["N", 0.5, 0.8333, 0.2364], ["N", 0.5, 0.3333, 0.2364], ["N", 0.6667, 0.6667, 0.2364], ["N", 0.8333, 1.0, 0.2364], ["N", 0.6667, 0.1667, 0.2364], ["N", 0.8333, 0.5, 0.2364], ["N", 0.0, 0.8333, 0.2364], ["N", 1.0, 0.3333, 0.2364], ["H", 0.3333, 1.0, 0.2583], ["H", 0.1667, 0.1667, 0.2583], ["H", 0.3333, 0.5, 0.2583], ["H", 0.5, 0.8333, 0.2583], ["H", 0.6667, 0.6667, 0.2583], ["H", 0.6667, 0.1667, 0.2583], ["H", 0.8333, 0.5, 0.2583], ["H", 0.0, 0.8333, 0.2583], ["H", 1.0, 0.3333, 0.2583], ["Si", 0.4875, 0.4511, 0.9266], ["O", 0.6308, 0.0038, 0.8651], ["O", 0.3258, 0.7183, 0.9626], ["O", 0.8679, 0.3513, 0.6841], ["Si", 0.1034, 0.1642, 0.7891], ["Si", 0.0261, 0.1759, 0.6529], ["O", 0.6401, 0.5454, 0.912], ["O", 0.1859, 0.8213, 0.8119], ["Mg", 0.7201, 0.7402, 0.9295], ["O", 0.8515, 0.6728, 0.9645], ["Mg", 0.5741, 0.0282, 0.8261], ["O", 0.5699, 0.1403, 0.9146], ["Mg", 0.3082, 0.8967, 0.9404], ["O", 0.5066, 0.1543, 0.8367], ["O", 0.3432, 0.3043, 0.6938], ["O", 0.8416, 0.445, 0.904], ["O", 0.1356, 0.1186, 0.7584], ["N", 0.1916, 0.3234, 0.8036], ["O", 0.0267, 0.0268, 0.6434], ["O", 0.1294, 0.8271, 0.9625], ["Mg", 0.057, 0.4199, 0.7023], ["Si", 0.0159, 0.3571, 0.9492], ["Mg", 0.7968, 0.6583, 0.8245], ["Mg", 0.8461, 0.0096, 0.9467], ["Si", 0.2877, 0.4938, 0.7974], ["O", 0.4535, 0.0633, 0.7505], ["O", 0.7782, 0.628, 0.6385], ["N", 0.9224, 0.0775, 0.7911], ["O", 0.4496, 0.2912, 0.9306], ["O", 0.9748, 0.5007, 0.7353], ["O", 0.1686, 0.3892, 0.961], ["N", 0.4323, 0.0863, 0.9673], ["N", 0.1042, 0.7969, 0.7541], ["N", 0.3039, 0.1859, 0.8681], ["O", 0.7257, 0.3258, 0.6401], ["Si", 0.5958, 0.1646, 0.7655], ["N", 0.6939, 0.4452, 0.8348], ["O", 0.9946, 0.448, 0.8591], ["Mg", 0.8285, 0.5071, 0.9416], ["O", 0.6861, 0.8378, 0.9621], ["Si", 0.2664, 0.2535, 0.8374], ["O", 0.217, 0.3576, 0.8562], ["O", 0.5144, 0.9756, 0.6417], ["N", 0.8109, 0.2022, 0.8302], ["O", 0.9404, 0.5961, 0.785], ["O", 0.5437, 0.5143, 0.7401], ["Mg", 0.7355, 0.4969, 0.8769], ["O", 0.4673, 0.7127, 0.7267], ["N", 0.6863, 0.6823, 0.6961], ["Si", 0.964, 0.6354, 0.749], ["Si", 0.492, 0.6217, 0.7505], ["Si", 0.7955, 0.1132, 0.8601], ["O", 0.0938, 0.1189, 0.9093], ["O", 0.4737, 0.1375, 0.6845], ["O", 0.6697, 0.3368, 0.9589], ["O", 0.3086, 0.6674, 0.8661], ["O", 0.1657, 0.3138, 0.6401], ["Si", 0.9871, 0.8196, 0.9502], ["O", 0.3706, 0.4746, 0.9086], ["O", 0.1549, 0.1016, 0.8186], ["Si", 0.871, 0.3272, 0.65], ["N", 0.837, 0.6536, 0.7323], ["Mg", 0.068, 0.3766, 0.83], ["O", 0.0378, 0.188, 0.6873], ["N", 0.9446, 0.8257, 0.8006], ["O", 0.3391, 0.5271, 0.7647], ["Si", 0.3724, 0.7056, 0.6994], ["O", 0.3137, 0.8128, 0.7028], ["Si", 0.5313, 0.2066, 0.9415], ["Mg", 0.9203, 0.9593, 0.8907], ["Mg", 0.6022, 0.9702, 0.9055], ["O", 0.2794, 0.0169, 0.9117], ["Mg", 0.2805, 0.9269, 0.7318], ["O", 0.666, 0.4229, 0.6992], ["N", 0.074, 0.9299, 0.8703], ["O", 0.6898, 0.8691, 0.64], ["Mg", 0.2127, 0.9712, 0.8378], ["Si", 0.8957, 0.3397, 0.7496], ["N", 0.1733, 0.8686, 0.6437], ["Si", 0.1911, 0.0653, 0.8917], ["Si", 0.8354, 0.1667, 0.7962], ["O", 0.9826, 0.9574, 0.9628], ["O", 0.5972, 0.7241, 0.7756], ["O", 0.6977, 0.7705, 0.8291], ["O", 0.9959, 0.4797, 0.6391], ["Si", 0.3561, 0.1803, 0.6774], ["O", 0.1289, 0.7264, 0.8937], ["O", 0.7525, 0.9207, 0.9113], ["Si", 0.2924, 0.7852, 0.8833], ["Mg", 0.9356, 0.9227, 0.7641], ["Mg", 0.3792, 0.5453, 0.8613], ["O", 0.4812, 0.7672, 0.6722], ["O", 0.2566, 0.5418, 0.6921], ["Si", 0.85, 0.7841, 0.708], ["Mg", 0.6467, 0.6804, 0.6555], ["Mg", 0.9081, 0.9467, 0.8257], ["O", 0.4174, 0.3246, 0.8205], ["O", 0.9577, 0.8112, 0.6816], ["Mg", 0.3503, 0.9382, 0.6686], ["N", 0.9318, 0.7851, 0.9165], ["O", 0.7221, 0.2582, 0.741], ["Mg", 0.2962, 0.7436, 0.8264], ["Mg", 0.6608, 0.2375, 0.6989], ["O", 0.8412, 0.2128, 0.8889], ["O", 0.958, 0.2625, 0.7305], ["Si", 0.9309, 0.3829, 0.8893], ["O", 0.4944, 0.8333, 0.8142], ["Si", 0.0956, 0.9299, 0.6649], ["N", 0.2078, 0.0326, 0.6909], ["N", 0.916, 0.3341, 0.7843], ["Mg", 0.3331, 0.5726, 0.9428], ["O", 0.483, 0.5212, 0.9579], ["O", 0.8956, 0.1989, 0.9598], ["O", 0.9734, 0.469, 0.9617], ["O", 0.3555, 0.203, 0.6428], ["O", 0.5975, 0.2798, 0.7878], ["Mg", 0.7892, 0.5056, 0.6653], ["Mg", 0.8451, 0.4168, 0.8151], ["O", 0.8975, 0.0488, 0.858], ["Si", 0.6687, 0.5491, 0.717], ["O", 0.1967, 0.5586, 0.8097], ["Mg", 0.8561, 0.0831, 0.709], ["Mg", 0.1828, 0.3097, 0.897], ["O", 0.3975, 0.8364, 0.9107], ["Mg", 0.3263, 0.4324, 0.667], ["Si", 0.605, 0.9226, 0.661], ["O", 0.6667, 0.0829, 0.7833], ["O", 0.3348, 0.9092, 0.8598], ["Si", 0.5543, 0.3041, 0.821], ["Si", 0.0091, 0.7715, 0.8855], ["Si", 0.0569, 0.7766, 0.7902], ["Mg", 0.1668, 0.1632, 0.7166], ["O", 0.6866, 0.0284, 0.6869], ["O", 0.4343, 0.5767, 0.8187], ["O", 0.0513, 0.3902, 0.9145], ["N", 0.885, 0.186, 0.6401], ["O", 0.8871, 0.6696, 0.8637], ["O", 0.8889, 0.932, 0.7236], ["Mg", 0.443, 0.1052, 0.8781], ["O", 0.474, 0.534, 0.64], ["Si", 0.5656, 0.7382, 0.8096]]}, "structure_after_r2scan": {"lattice_angstrom": [[9.567, 5.524, 0.0], [-9.567, 5.524, 0.0], [0.0, 0.0, 46.647]], "sites_fractional": [["Ga", 0.0018, 0.5002, 0.5999], ["Ga", 0.165, 0.8379, 0.605], ["Ga", 0.0031, 0.9975, 0.6007], ["Ga", 0.1654, 0.3309, 0.6], ["Ga", 0.3348, 0.6647, 0.5952], ["Ga", 0.3366, 0.1687, 0.6043], ["Ga", 0.4983, 0.5009, 0.6031], ["Ga", 0.6694, 0.837, 0.6], ["Ga", 0.501, 0.9997, 0.6019], ["Ga", 0.6716, 0.3328, 0.601], ["Ga", 0.827, 0.66, 0.6016], ["Ga", 0.8381, 0.1648, 0.5998], ["N", 0.1692, 0.6713, 0.5888], ["N", 0.3363, 0.0026, 0.5889], ["N", 0.1695, 0.1647, 0.5878], ["N", 0.3301, 0.4962, 0.5866], ["N", 0.5005, 0.8333, 0.5872], ["N", 0.504, 0.3359, 0.5892], ["N", 0.6629, 0.6679, 0.5873], ["N", 0.838, 0.9993, 0.5869], ["N", 0.6682, 0.1627, 0.5875], ["N", 0.8354, 0.4995, 0.5865], ["N", 0.996, 0.829, 0.5882], ["N", 0.0029, 0.3344, 0.5859], ["Ga", 0.1655, 0.668, 0.5459], ["Ga", 0.3337, 0.001, 0.547], ["Ga", 0.1676, 0.166, 0.5461], ["Ga", 0.3332, 0.4981, 0.5449], ["Ga", 0.5015, 0.835, 0.545], ["Ga", 0.5004, 0.3335, 0.5469], ["Ga", 0.6662, 0.6664, 0.5461], ["Ga", 0.8346, 0.0002, 0.5454], ["Ga", 0.6667, 0.1663, 0.5459], ["Ga", 0.8331, 0.5001, 0.5455], ["Ga", 0.9992, 0.8324, 0.5464], ["Ga", 0.0006, 0.3336, 0.5451], ["N", 0.0, 0.5, 0.5321], ["N", 0.1667, 0.8333, 0.5321], ["N", 0.0, 0.0, 0.5321], ["N", 0.1667, 0.3333, 0.5321], ["N", 0.3333, 0.6667, 0.5321], ["N", 0.3333, 0.1667, 0.5321], ["N", 0.5, 0.5, 0.5321], ["N", 0.6667, 0.8333, 0.5321], ["N", 0.5, 0.0, 0.5321], ["N", 0.6667, 0.3333, 0.5321], ["N", 0.8333, 0.6667, 0.5321], ["N", 0.8333, 0.1667, 0.5321], ["Ga", 0.0, 0.5, 0.4901], ["Ga", 0.1667, 0.8333, 0.4901], ["Ga", 0.0, 0.0, 0.4901], ["Ga", 0.1667, 0.3333, 0.4901], ["Ga", 0.3333, 0.6667, 0.4901], ["Ga", 0.3333, 0.1667, 0.4901], ["Ga", 0.5, 0.5, 0.4901], ["Ga", 0.6667, 0.8333, 0.4901], ["Ga", 0.5, 0.0, 0.4901], ["Ga", 0.6667, 0.3333, 0.4901], ["Ga", 0.8333, 0.6667, 0.4901], ["Ga", 0.8333, 0.1667, 0.4901], ["N", 0.1667, 0.6667, 0.4764], ["N", 0.3333, 1.0, 0.4764], ["N", 0.1667, 0.1667, 0.4764], ["N", 0.3333, 0.5, 0.4764], ["N", 0.5, 0.8333, 0.4764], ["N", 0.5, 0.3333, 0.4764], ["N", 0.6667, 0.6667, 0.4764], ["N", 0.8333, 1.0, 0.4764], ["N", 0.6667, 0.1667, 0.4764], ["N", 0.8333, 0.5, 0.4764], ["N", 0.0, 0.8333, 0.4764], ["N", 1.0, 0.3333, 0.4764], ["Ga", 0.1667, 0.6667, 0.4345], ["Ga", 0.3333, 1.0, 0.4345], ["Ga", 0.1667, 0.1667, 0.4345], ["Ga", 0.3333, 0.5, 0.4345], ["Ga", 0.5, 0.8333, 0.4345], ["Ga", 0.5, 0.3333, 0.4345], ["Ga", 0.6667, 0.6667, 0.4345], ["Ga", 0.8333, 1.0, 0.4345], ["Ga", 0.6667, 0.1667, 0.4345], ["Ga", 0.8333, 0.5, 0.4345], ["Ga", 0.0, 0.8333, 0.4345], ["Ga", 1.0, 0.3333, 0.4345], ["N", 0.0, 0.5, 0.4207], ["N", 0.1667, 0.8333, 0.4207], ["N", 0.0, 0.0, 0.4207], ["N", 0.1667, 0.3333, 0.4207], ["N", 0.3333, 0.6667, 0.4207], ["N", 0.3333, 0.1667, 0.4207], ["N", 0.5, 0.5, 0.4207], ["N", 0.6667, 0.8333, 0.4207], ["N", 0.5, 0.0, 0.4207], ["N", 0.6667, 0.3333, 0.4207], ["N", 0.8333, 0.6667, 0.4207], ["N", 0.8333, 0.1667, 0.4207], ["Ga", 0.0, 0.5, 0.3788], ["Ga", 0.1667, 0.8333, 0.3788], ["Ga", 0.0, 0.0, 0.3788], ["Ga", 0.1667, 0.3333, 0.3788], ["Ga", 0.3333, 0.6667, 0.3788], ["Ga", 0.3333, 0.1667, 0.3788], ["Ga", 0.5, 0.5, 0.3788], ["Ga", 0.6667, 0.8333, 0.3788], ["Ga", 0.5, 0.0, 0.3788], ["Ga", 0.6667, 0.3333, 0.3788], ["Ga", 0.8333, 0.6667, 0.3788], ["Ga", 0.8333, 0.1667, 0.3788], ["N", 0.1667, 0.6667, 0.3651], ["N", 0.3333, 1.0, 0.3651], ["N", 0.1667, 0.1667, 0.3651], ["N", 0.3333, 0.5, 0.3651], ["N", 0.5, 0.8333, 0.3651], ["N", 0.5, 0.3333, 0.3651], ["N", 0.6667, 0.6667, 0.3651], ["N", 0.8333, 1.0, 0.3651], ["N", 0.6667, 0.1667, 0.3651], ["N", 0.8333, 0.5, 0.3651], ["N", 0.0, 0.8333, 0.3651], ["N", 1.0, 0.3333, 0.3651], ["H", 0.3333, 1.0, 0.3432], ["H", 0.1667, 0.1667, 0.3432], ["H", 0.3333, 0.5, 0.3432], ["H", 0.5, 0.8333, 0.3432], ["H", 0.6667, 0.6667, 0.3432], ["H", 0.6667, 0.1667, 0.3432], ["H", 0.8333, 0.5, 0.3432], ["H", 0.0, 0.8333, 0.3432], ["H", 1.0, 0.3333, 0.3432], ["Ga", 0.9972, 0.4996, 0.0017], ["Ga", 0.159, 0.8282, 0.0025], ["Ga", 0.0014, 0.9978, 0.0016], ["Ga", 0.1721, 0.34, 0.0004], ["Ga", 0.3331, 0.6793, 0.9994], ["Ga", 0.3443, 0.1521, 0.9973], ["Ga", 0.4974, 0.5022, 0.9986], ["Ga", 0.6657, 0.8347, 0.9993], ["Ga", 0.4919, 0.0074, 0.9988], ["Ga", 0.6662, 0.333, 0.999], ["Ga", 0.8289, 0.6658, 0.0047], ["Ga", 0.8388, 0.1703, 0.0008], ["N", 0.1607, 0.6636, 0.0148], ["N", 0.3231, 0.9888, 0.017], ["N", 0.1756, 0.1691, 0.0103], ["N", 0.3357, 0.508, 0.0132], ["N", 0.503, 0.844, 0.0131], ["N", 0.498, 0.3331, 0.0118], ["N", 0.6605, 0.6648, 0.0143], ["N", 0.8369, 0.0039, 0.0138], ["N", 0.6698, 0.1685, 0.0126], ["N", 0.8296, 0.4964, 0.0146], ["N", 0.9965, 0.8324, 0.0165], ["N", 0.0032, 0.3349, 0.0147], ["Ga", 0.1664, 0.6666, 0.0561], ["Ga", 0.3324, 0.9988, 0.057], ["Ga", 0.1692, 0.1672, 0.0544], ["Ga", 0.3343, 0.5019, 0.0551], ["Ga", 0.5005, 0.8356, 0.0549], ["Ga", 0.4994, 0.3335, 0.0546], ["Ga", 0.6646, 0.6664, 0.0559], ["Ga", 0.8333, 0.0002, 0.0556], ["Ga", 0.6667, 0.1664, 0.0551], ["Ga", 0.8326, 0.4986, 0.0562], ["Ga", 0.0005, 0.8337, 0.0572], ["Ga", 0.0004, 0.3334, 0.0561], ["N", 0.0, 0.5, 0.0694], ["N", 0.1667, 0.8333, 0.0694], ["N", 0.0, 0.0, 0.0694], ["N", 0.1667, 0.3333, 0.0694], ["N", 0.3333, 0.6667, 0.0694], ["N", 0.3333, 0.1667, 0.0694], ["N", 0.5, 0.5, 0.0694], ["N", 0.6667, 0.8333, 0.0694], ["N", 0.5, 0.0, 0.0694], ["N", 0.6667, 0.3333, 0.0694], ["N", 0.8333, 0.6667, 0.0694], ["N", 0.8333, 0.1667, 0.0694], ["Ga", 0.0, 0.5, 0.1114], ["Ga", 0.1667, 0.8333, 0.1114], ["Ga", 0.0, 0.0, 0.1114], ["Ga", 0.1667, 0.3333, 0.1114], ["Ga", 0.3333, 0.6667, 0.1114], ["Ga", 0.3333, 0.1667, 0.1114], ["Ga", 0.5, 0.5, 0.1114], ["Ga", 0.6667, 0.8333, 0.1114], ["Ga", 0.5, 0.0, 0.1114], ["Ga", 0.6667, 0.3333, 0.1114], ["Ga", 0.8333, 0.6667, 0.1114], ["Ga", 0.8333, 0.1667, 0.1114], ["N", 0.1667, 0.6667, 0.1251], ["N", 0.3333, 1.0, 0.1251], ["N", 0.1667, 0.1667, 0.1251], ["N", 0.3333, 0.5, 0.1251], ["N", 0.5, 0.8333, 0.1251], ["N", 0.5, 0.3333, 0.1251], ["N", 0.6667, 0.6667, 0.1251], ["N", 0.8333, 1.0, 0.1251], ["N", 0.6667, 0.1667, 0.1251], ["N", 0.8333, 0.5, 0.1251], ["N", 0.0, 0.8333, 0.1251], ["N", 1.0, 0.3333, 0.1251], ["Ga", 0.1667, 0.6667, 0.167], ["Ga", 0.3333, 1.0, 0.167], ["Ga", 0.1667, 0.1667, 0.167], ["Ga", 0.3333, 0.5, 0.167], ["Ga", 0.5, 0.8333, 0.167], ["Ga", 0.5, 0.3333, 0.167], ["Ga", 0.6667, 0.6667, 0.167], ["Ga", 0.8333, 1.0, 0.167], ["Ga", 0.6667, 0.1667, 0.167], ["Ga", 0.8333, 0.5, 0.167], ["Ga", 0.0, 0.8333, 0.167], ["Ga", 1.0, 0.3333, 0.167], ["N", 0.0, 0.5, 0.1808], ["N", 0.1667, 0.8333, 0.1808], ["N", 0.0, 0.0, 0.1808], ["N", 0.1667, 0.3333, 0.1808], ["N", 0.3333, 0.6667, 0.1808], ["N", 0.3333, 0.1667, 0.1808], ["N", 0.5, 0.5, 0.1808], ["N", 0.6667, 0.8333, 0.1808], ["N", 0.5, 0.0, 0.1808], ["N", 0.6667, 0.3333, 0.1808], ["N", 0.8333, 0.6667, 0.1808], ["N", 0.8333, 0.1667, 0.1808], ["Ga", 0.0, 0.5, 0.2227], ["Ga", 0.1667, 0.8333, 0.2227], ["Ga", 0.0, 0.0, 0.2227], ["Ga", 0.1667, 0.3333, 0.2227], ["Ga", 0.3333, 0.6667, 0.2227], ["Ga", 0.3333, 0.1667, 0.2227], ["Ga", 0.5, 0.5, 0.2227], ["Ga", 0.6667, 0.8333, 0.2227], ["Ga", 0.5, 0.0, 0.2227], ["Ga", 0.6667, 0.3333, 0.2227], ["Ga", 0.8333, 0.6667, 0.2227], ["Ga", 0.8333, 0.1667, 0.2227], ["N", 0.1667, 0.6667, 0.2364], ["N", 0.3333, 1.0, 0.2364], ["N", 0.1667, 0.1667, 0.2364], ["N", 0.3333, 0.5, 0.2364], ["N", 0.5, 0.8333, 0.2364], ["N", 0.5, 0.3333, 0.2364], ["N", 0.6667, 0.6667, 0.2364], ["N", 0.8333, 1.0, 0.2364], ["N", 0.6667, 0.1667, 0.2364], ["N", 0.8333, 0.5, 0.2364], ["N", 0.0, 0.8333, 0.2364], ["N", 1.0, 0.3333, 0.2364], ["H", 0.3333, 1.0, 0.2583], ["H", 0.1667, 0.1667, 0.2583], ["H", 0.3333, 0.5, 0.2583], ["H", 0.5, 0.8333, 0.2583], ["H", 0.6667, 0.6667, 0.2583], ["H", 0.6667, 0.1667, 0.2583], ["H", 0.8333, 0.5, 0.2583], ["H", 0.0, 0.8333, 0.2583], ["H", 1.0, 0.3333, 0.2583], ["Si", 0.4832, 0.4484, 0.927], ["O", 0.6253, 0.0042, 0.8642], ["O", 0.3253, 0.7167, 0.9621], ["O", 0.8521, 0.3522, 0.6833], ["Si", 0.0935, 0.159, 0.7892], ["Si", 0.0161, 0.173, 0.6529], ["O", 0.6364, 0.5395, 0.9126], ["O", 0.1765, 0.814, 0.8099], ["Mg", 0.7155, 0.7371, 0.9289], ["O", 0.8496, 0.6699, 0.9657], ["Mg", 0.5583, 0.0225, 0.8263], ["O", 0.5645, 0.14, 0.9141], ["Mg", 0.3046, 0.8951, 0.9397], ["O", 0.501, 0.1558, 0.8374], ["O", 0.3315, 0.3023, 0.6933], ["O", 0.8322, 0.434, 0.9041], ["O", 0.1284, 0.1146, 0.7583], ["N", 0.1808, 0.3177, 0.8037], ["O", 0.0173, 0.0248, 0.6428], ["O", 0.1277, 0.8239, 0.9627], ["Mg", 0.0421, 0.4195, 0.702], ["Si", 0.0126, 0.3561, 0.9492], ["Mg", 0.7884, 0.6562, 0.8251], ["Mg", 0.8546, 0.012, 0.944], ["Si", 0.2705, 0.4874, 0.7966], ["O", 0.4423, 0.0579, 0.75], ["O", 0.7693, 0.6185, 0.6381], ["N", 0.9118, 0.0748, 0.7893], ["O", 0.4426, 0.2882, 0.9317], ["O", 0.9599, 0.4981, 0.734], ["O", 0.1655, 0.3892, 0.9614], ["N", 0.431, 0.0839, 0.9672], ["N", 0.0855, 0.7961, 0.7529], ["N", 0.2903, 0.1853, 0.8693], ["O", 0.7143, 0.3205, 0.6391], ["Si", 0.5821, 0.1606, 0.7658], ["N", 0.6877, 0.4439, 0.8338], ["O", 0.9928, 0.4486, 0.8602], ["Mg", 0.8226, 0.5101, 0.9402], ["O", 0.6915, 0.8432, 0.9616], ["Si", 0.255, 0.2495, 0.8374], ["O", 0.2055, 0.3543, 0.856], ["O", 0.5059, 0.973, 0.6412], ["N", 0.8143, 0.207, 0.8299], ["O", 0.9279, 0.5926, 0.7836], ["O", 0.5265, 0.5098, 0.7389], ["Mg", 0.7306, 0.4861, 0.876], ["O", 0.4501, 0.707, 0.7259], ["N", 0.6727, 0.6827, 0.6955], ["Si", 0.9487, 0.6325, 0.7479], ["Si", 0.4738, 0.6156, 0.7498], ["Si", 0.7906, 0.1115, 0.8592], ["O", 0.0788, 0.1087, 0.9097], ["O", 0.4615, 0.1338, 0.6841], ["O", 0.6669, 0.3361, 0.9587], ["O", 0.3031, 0.6661, 0.8656], ["O", 0.1563, 0.3107, 0.64], ["Si", 0.9835, 0.814, 0.9506], ["O", 0.3658, 0.47, 0.9089], ["O", 0.1475, 0.0984, 0.8185], ["Si", 0.8585, 0.3222, 0.6496], ["N", 0.8214, 0.6484, 0.731], ["Mg", 0.0534, 0.3675, 0.8307], ["O", 0.0253, 0.1829, 0.6871], ["N", 0.9378, 0.8239, 0.8011], ["O", 0.3199, 0.5209, 0.7637], ["Si", 0.3555, 0.7014, 0.6989], ["O", 0.2961, 0.8075, 0.7027], ["Si", 0.5278, 0.2054, 0.9414], ["Mg", 0.9109, 0.9524, 0.8883], ["Mg", 0.5993, 0.9698, 0.9047], ["O", 0.2742, 0.0159, 0.912], ["Mg", 0.2673, 0.9232, 0.732], ["O", 0.6479, 0.4203, 0.698], ["N", 0.0662, 0.9221, 0.8713], ["O", 0.6771, 0.8618, 0.6399], ["Mg", 0.1865, 0.9552, 0.8364], ["Si", 0.8804, 0.3367, 0.7487], ["N", 0.1658, 0.8694, 0.6433], ["Si", 0.1808, 0.0582, 0.8923], ["Si", 0.8275, 0.1663, 0.7955], ["O", 0.9828, 0.9546, 0.9627], ["O", 0.5794, 0.7188, 0.7744], ["O", 0.6819, 0.7632, 0.8276], ["O", 0.986, 0.4741, 0.6388], ["Si", 0.3449, 0.1783, 0.6772], ["O", 0.1245, 0.7226, 0.8941], ["O", 0.7461, 0.9136, 0.91], ["Si", 0.2868, 0.7837, 0.8826], ["Mg", 0.9393, 0.9198, 0.7627], ["Mg", 0.3672, 0.5405, 0.8601], ["O", 0.4613, 0.7632, 0.6712], ["O", 0.2407, 0.5381, 0.691], ["Si", 0.8373, 0.7813, 0.7073], ["Mg", 0.6415, 0.6755, 0.6547], ["Mg", 0.8785, 0.9377, 0.8225], ["O", 0.4087, 0.3243, 0.8218], ["O", 0.9444, 0.8087, 0.6806], ["Mg", 0.3404, 0.9354, 0.6688], ["N", 0.924, 0.7712, 0.9175], ["O", 0.7065, 0.256, 0.7409], ["Mg", 0.2828, 0.7367, 0.8258], ["Mg", 0.6447, 0.2374, 0.6996], ["O", 0.8406, 0.2068, 0.8886], ["O", 0.94, 0.2593, 0.7289], ["Si", 0.9271, 0.3775, 0.8898], ["O", 0.4812, 0.8292, 0.8134], ["Si", 0.0853, 0.9269, 0.6648], ["N", 0.1965, 0.031, 0.6903], ["N", 0.9044, 0.3318, 0.7829], ["Mg", 0.3263, 0.5695, 0.9416], ["O", 0.4799, 0.5214, 0.958], ["O", 0.8944, 0.1965, 0.9597], ["O", 0.9685, 0.4668, 0.9617], ["O", 0.3486, 0.2037, 0.6425], ["O", 0.5792, 0.2749, 0.7874], ["Mg", 0.7806, 0.4988, 0.666], ["Mg", 0.8368, 0.4163, 0.8136], ["O", 0.885, 0.0391, 0.8561], ["Si", 0.6528, 0.5474, 0.7161], ["O", 0.1794, 0.5509, 0.8094], ["Mg", 0.843, 0.0765, 0.7093], ["Mg", 0.183, 0.2991, 0.8962], ["O", 0.3944, 0.8374, 0.9096], ["Mg", 0.317, 0.4323, 0.6669], ["Si", 0.592, 0.9155, 0.6608], ["O", 0.6552, 0.0828, 0.7841], ["O", 0.3234, 0.9053, 0.8587], ["Si", 0.5447, 0.3032, 0.8212], ["Si", 0.0017, 0.7637, 0.886], ["Si", 0.0445, 0.7706, 0.7893], ["Mg", 0.1558, 0.1608, 0.7166], ["O", 0.6753, 0.0203, 0.6865], ["O", 0.4183, 0.5713, 0.8174], ["O", 0.0474, 0.3867, 0.9148], ["N", 0.8749, 0.1822, 0.6399], ["O", 0.8794, 0.6633, 0.8642], ["O", 0.8814, 0.9296, 0.7231], ["Mg", 0.4314, 0.1028, 0.8779], ["O", 0.4649, 0.5345, 0.6394], ["Si", 0.5491, 0.7317, 0.8084]]}, "definitions": "The barrier for holes is the channel's valence edge less the insulator's, and that for electrons is the insulator's conduction edge less the channel's. By our own rule, the glass's valence edge passes over one filled level for every 20 anions, which in oxides usually puts it 0.2 to 0.7 eV under the highest, and with nitrogen can put it further. Its conduction edge passes over up to as many empty levels that are spread over fewer than ten atoms.", "run_times": ["r²SCAN and HSE06 on the channel's crystal (4 atoms): 11 s on 16 vCPUs (Intel Xeon).", "melt, quench and vibrations of the glass with PET-MAD, 6 runs (123 atoms): 3,328 to 4,312 s each on 4 vCPUs (AMD EPYC).", "r²SCAN relaxation of the glass in the DFT code, 6 runs (123 atoms): 94 to 360 s each on 16 vCPUs (AMD EPYC, Intel Xeon).", "levels of the glass in the DFT code, once with HSE06 and twice with dielectric-dependent PBE0, 6 runs (123 atoms): 238 to 524 s each on 16 vCPUs (AMD EPYC, Intel Xeon).", "melt and quench of the insulator on the channel with PET-MAD, 10 runs (309 atoms): 754 to 1,871 s each on 16 vCPUs (AMD EPYC, Intel Xeon).", "r²SCAN relaxation of the stack in the DFT code, 10 runs (399 atoms): 412 to 1,159 s each on 16 vCPUs (AMD EPYC, Intel Xeon)."]}